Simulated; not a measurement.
{"step": "Ru(C6H6)(chd)* → Ru(cyclo[CCHCHCHCHCH])(chd)* + H*", "covered_by": "C2H5*, 7 in the cell, or 4.3 a nm²", "abbreviations": {"chd": "1,3-cyclohexadiene, C6H8", "C6H6": "benzene, C6H6"}, "face": "RuAl(100)", "about": "Part of a network of reactions for the thermal atomic layer deposition of RuAl on itself. The slab was cut from the crystal at rev-vdW-DF2's lattice (a = 2.993 Å), and is 8.8 Å thick, with its lowest 57% of atoms held and Al outermost. In rev-vdW-DF2 it had the lowest surface energy of 8 endings of 5 low-index faces that aren't polar, each in its smallest cell, at chemical potentials midway between those of the film's equilibria with its two neighbouring solids. In rev-vdW-DF2's tests of this slab with Cl, CO and an adatom, a finer k-mesh than the energies' moved an energy of adsorption by up to 0.02 eV (0.9%), a wider cell (where the site was the same) by 0.02 eV (0.9%), and more held layers by 0.02 eV (1.2%), where the percentages are of those energies' mean size.", "method": "Plane-wave PAW DFT in our DFT code. rev-vdW-DF2 made the structures and vibrations, from starts that learned potentials proposed, and r²SCAN+rVV10, optB88-vdW and RPBE are single points on those structures. optB88-vdW is close kin to rev-vdW-DF2, so their agreement shows little. RPBE has no dispersion, so it binds large fragments too weakly, to the slab and to each other. A star marks what is adsorbed. Energies are electronic, with no zero-point energy unless they say so. PET-MAD ran with D3 dispersion. The slab is Al72Ru54, with its lowest 72 atoms held, in a cell of 1.61 nm² by 27.5 Å, with a dipole correction. Its k-mesh is 2×2 shifted for structures and 3×3 for energies, which are extrapolated from a Gaussian smearing of 0.2 eV. Each energy had a search for lower electronic states. rev-vdW-DF2's also tested for a magnet, and the other methods have spin only where it found one. In a bond or a structure the slab's atoms are marked (s) and the layer's (l), and z is from the slab's highest atom under the layer alone. Atoms count as bonded within 1.22 times the sum of their covalent radii plus 0.1 Å, and hollows of different stacking aren't told apart. Wavenumbers are with the slab held still, so by the reduced mass the stretch of a bond to one of its atoms is too low, by up to about half where that atom is much the lighter. The layer is held still too, so the stretch of a heavy atom's bond to one of its light atoms can be several times too low. The layer's copies are spectators, and whatever the equation names is added to them. Every structure has that same count, which stay whole on the slab but are arranged anew, and its energy is taken against the layer alone, as its own search arranged it, which needn't be the lowest way. What is added can squeeze the spectators into the rest of a small cell, which can cost more than on a wide face at this coverage. Only a metal atom that is added, bare or in a complex, may bond to spectators, and not if one of its ligands is their like. Any other bond to one counts as another species, and so as another step. Whether such a layer would form, or last at a process's temperature, isn't tested here. Each reactant and product is at its lowest found, in a cell of its own with the whole layer. But Ru(C6H6)(chd)* was sought by landing the free molecule, so a lower form may lie behind a barrier. A path may pass through such a form, and the values still count from the given one.", "the_layer_alone_in_rev-vdW-DF2": {"copies_by_their_bonds": {"C to 1 Al": 7}}, "search": "The learned potential PET-MAD began 18 scans and 40 guesses with the bonds half made, tried tops in 80 further arrangements of the spectators, and refined the lowest. DFT tried 2 of its lowest paths, and a lower one may exist. Moves between sites, of the spectators too, are taken to be faster than the step.", "known_errors": ["Against 15 barriers of small molecules on Ru, Rh, Ir and NiAl, derived from measurements (three are those of functionals that match molecular beams, one of them RPBE), the mean absolute error was 0.41 eV (46% of the mean size) in rev-vdW-DF2, 0.50 (55%) in r²SCAN+rVV10, 0.35 (39%) in optB88-vdW and 0.16 (18%) in RPBE. On average rev-vdW-DF2 put the 7 from the gas 0.56 eV (77%) too low, the 5 splittings on the surface 0.29 eV (31%) too low and the 3 recombinations 0.28 eV (22%) too high. In rev-vdW-DF2, 29 differences between them of over 0.2 eV (0.87 on average) were 58% off, and 86% had the right sign. So rev-vdW-DF2 missed our pass mark (0.2 eV and 25%, with differences under 50% off and 85% right in sign). RPBE met it. Trends between faces are barely tested. No measured case had a halogen, a precursor or a large ligand, or was on Mo or a silicide.", "In all 26 whole reactions that were checked against tabulated enthalpies (of metal halides, carbonyls and RuO₄), all four methods put the way from the gaseous precursor to the film too far uphill, by a mean 1.6 to 1.9 eV a molecule (47% to 57% of the mean size). Their spread doesn't show this error, and how it's shared among the steps is unknown.", "That check is of clean faces. Among spectators only two values were checked, water's binding among O on Ru and CO's barrier to burning among O on Rh (with 0.44 of a layer, against the measured 0.5), and the mean absolute error was 0.18 eV (20% of the mean size) in rev-vdW-DF2, 0.33 (37%) in r²SCAN+rVV10, 0.18 (21%) in optB88-vdW and 0.27 (30%) in RPBE. These are too few for a pass.", "A lower arrangement may exist. A fragment that is no step's reactant has seldom had such a start.", "Of 161 random states and tops on covered faces, a search twice as long from another seed found one lower by over 0.1 eV for 29 (18%), by 1.12 eV at most, and only a higher one for 25. It found one for 1 of the 2 that had none.", "In 14 random cases with no spin in the narrower cells, VASP's r²SCAN+rVV10 gave the saddles' heights over their two ends within 0.008 eV of this program's on average (1.0% of their mean size), and 0.04 eV at worst."], "outcome": "The top is a saddle that was converged on DFT's forces, with a negative curvature along its mode. DFT relaxations from its two sides gave the structures before and after it. Those could stop at 0.05 eV/Å, so either may be a shelf and no true minimum.", "top_above_the_reactants_eV": {"covered": {"rev-vdW-DF2": 1.58, "r²SCAN+rVV10": 1.69, "optB88-vdW": 1.65, "RPBE": 2.83, "range": "1.25 eV, 65% of their mean size (0.11 eV without RPBE)"}, "clean": {"rev-vdW-DF2": 0.66, "r²SCAN+rVV10": 0.87, "optB88-vdW": 0.67, "RPBE": 1.18}}, "top_above_the_free_molecule_eV": {"covered": {"rev-vdW-DF2": 1.06, "r²SCAN+rVV10": 1.04, "optB88-vdW": 0.91, "RPBE": 4.02, "range": "3.11 eV, 177% of their mean size (0.15 eV without RPBE)", "signs": "agree"}, "clean": {"rev-vdW-DF2": 0.03, "r²SCAN+rVV10": 0.19, "optB88-vdW": -0.08, "RPBE": 1.39}}, "rise_of_the_top_from_the_clean_face_eV": {"rev-vdW-DF2": 1.03, "r²SCAN+rVV10": 0.85, "optB88-vdW": 0.99, "RPBE": 2.63, "range": "1.78 eV, 129% of their mean size (0.18 eV without RPBE)", "signs": "agree"}, "rates": {"about": "By transition-state theory, at kT/h over the highest in free energy of the top and the two sides, with no tunnelling, diffusion or count of equivalent paths. Where two fragments meet, a constant is per site, and is to be multiplied by both coverages. The adsorbate's atoms vibrate harmonically on a rigid slab, with imaginary modes and those under 50 cm⁻¹ raised to that, which understates the entropy of what is loosely bound. They leave out the layer's own vibrations and the entropy of its arrangements. The products apart have no energy here, so no rise to them is counted.", "°C": [200, 300, 400], "forward": {"rev-vdW-DF2_zero_point_change_to_the_top_eV": -0.18, "rev-vdW-DF2_prefactor_over_the_top_at_300_°C_per_s": "2.2e+11", "log10_rate_constant_per_s": {"rev-vdW-DF2": [-3.6, -1.0, 0.9], "r²SCAN+rVV10": [-4.8, -1.9, 0.1], "optB88-vdW": [-4.4, -1.6, 0.4], "RPBE": [-17.0, -12.0, -8.5], "range": [13.4, 11.0, 9.4], "range_without_RPBE": [1.2, 0.9, 0.8]}}, "from_the_gas": {"about": "Of an ideal gas that is trapped at every collision, and then either leaves or takes this step, on 15 sites a nm². It assumes a free way to where the path begins, which may be a ready hole in the layer, so the real chance may be orders of magnitude lower.", "collisions_per_site_and_s_at_10_Pa": [5000.0, 4600.0, 4200.0], "log10_chance_per_collision_if_the_way_in_is_free": {"rev-vdW-DF2": [-16.2, -14.4, -13.0], "r²SCAN+rVV10": [-16.0, -14.2, -12.9], "optB88-vdW": [-14.7, -13.1, -11.9], "RPBE": [-47.8, -40.4, -35.2], "range": [33.1, 27.3, 23.3], "range_without_RPBE": [1.5, 1.3, 1.1]}}}, "in_rev-vdW-DF2": {"apart": {"Ru(C6H6)(chd)*": "no bond to the slab"}, "along_the_path": {"before": {"eV_against_the_top_on_the_structures_mesh": -0.05, "parting_C24–H25_Å": 1.24, "bonded": "C to 1 Al (×2)"}, "top": {"eV_against_the_top_on_the_structures_mesh": 0.0, "parting_C24–H25_Å": 1.52, "bonded": "C to 1 Al (×2)"}, "after": {"eV_against_the_top_on_the_structures_mesh": -0.46, "parting_C24–H25_Å": 2.77, "bonded": "C to 1 Al (×2); H to 1 Al"}}, "at_the_top": {"bonds_to_the_slab_Å": {"C22–Al(s)": [2.02], "C24–Al(s)": [2.08]}, "own_bonds_Å": {"Ru1–C2": 2.16, "Ru1–C4": 2.15, "C2–C4": 1.44, "Ru1–C6": 2.19, "C4–C6": 1.43, "C6–C8": 1.52, "C8–C11": 1.54, "Ru1–C14": 2.24, "C2–C14": 1.41, "C11–C14": 1.51, "Ru1–C16": 2.22, "Ru1–C18": 2.19, "C16–C18": 1.43, "Ru1–C20": 2.29, "C18–C20": 1.42, "C20–C22": 1.51, "Ru1–C24": 2.34, "C22–C24": 1.54, "Ru1–H25": 1.73, "Ru1–C26": 2.17, "C16–C26": 1.44, "C24–C26": 1.44}, "bader_charge_e": -1.44, "bader_charges_e": {"Ru1": 0.58, "C2": -0.12, "C4": -0.14, "C6": -0.1, "C8": 0.06, "C11": 0.06, "C14": -0.09, "C16": -0.1, "C18": -0.09, "C20": -0.14, "C22": -0.57, "C24": -0.57, "C26": -0.1}, "work_function_eV": {"the_layer_alone": 4.21, "with_it": 3.83}, "wavenumbers_cm-1": "679i 50 63 69 89 94 111 132 160 215 239 267 303 333 355 380 399 470 479 494 526 565 590 610 621 629 679 764 785 794 812 832 838 866 880 886 898 904 918 947 975 979 994 998 1008 1035 1063 1073 1106 1118 1127 1163 1171 1196 1220 1253 1292 1308 1311 1343 1384 1403 1410 1424 1433 1449 1455 1627 2868 2895 2910 2945 2966 2967 3052 3053 3060 3066 3069 3083 3099", "to_the_nearest_spectators_Å": ["H23–H(l) 1.92", "H27–H(l) 1.96", "H21–H(l) 2.03"], "structure_Å": "Ru1 0.00 0.00 2.95; C2 0.22 2.15 2.91; H3 0.72 2.61 2.06; C4 -1.18 1.80 2.85; H5 -1.80 2.02 1.98; C6 -1.65 1.03 3.96; H7 -2.64 0.58 3.86; C8 -1.24 1.39 5.38; H9 -1.43 0.53 6.04; H10 -1.89 2.21 5.75; C11 0.24 1.81 5.44; H12 0.80 1.19 6.15; H13 0.34 2.85 5.80; C14 0.90 1.72 4.07; H15 1.99 1.78 4.07; C16 0.86 -1.53 4.30; H17 1.16 -1.34 5.34; C18 -0.48 -1.88 3.98; H19 -1.25 -1.86 4.75; C20 -0.78 -2.12 2.61; H21 -1.83 -2.29 2.35; C22 0.35 -2.64 1.76; H23 0.82 -3.53 2.24; C24 1.41 -1.52 1.86; H25 0.60 -0.33 1.37; C26 1.77 -1.22 3.23; H27 2.70 -0.71 3.48; Al(s) 0.05 -3.25 -0.14; Al(s) 2.20 -1.23 -0.04; H(l) 0.01 -5.23 2.64; H(l) 4.07 -0.24 2.17; H(l) -3.76 -2.87 2.56"}}, "notes": ["In RPBE the reactant lies above the free molecule at this structure, so barriers and rates from that state mean little there."], "run_times": ["a search for a fragment's layers with the learned potential PET-MAD (252 atoms): 12,454 s on 16 vCPUs (Intel Xeon).", "anneals by molecular dynamics, and relaxations with a learned potential, and not DFT (175 atoms): 81 s on one shared H100.", "relaxations with a learned potential, and not DFT (175 atoms): 2 s on one shared H100.", "rev-vdW-DF2 relaxation of a slab in our DFT code, 4 runs (175 atoms): 168 to 831 s each on 16 vCPUs (AMD EPYC, Intel Xeon).", "rev-vdW-DF2 single point on a slab in our DFT code, with a search for lower electronic states, 2 runs (175 atoms): 68 to 328 s each on 16 vCPUs (AMD EPYC).", "a search for a fragment's poses with the learned potential PET-MAD (153 atoms): 1,210 s on 16 vCPUs (AMD EPYC).", "a search for a step's saddles with the learned potential PET-MAD, 2 runs (153 to 202 atoms): 2,728 to 4,575 s each on 16 vCPUs (AMD EPYC, Intel Xeon).", "a search for a fragment's poses among spectators with the learned potential PET-MAD (202 atoms): 2,051 s on 16 vCPUs (AMD EPYC).", "rev-vdW-DF2 search for a saddle and its ends in our DFT code, with the learned potential PET-MAD choosing the steps (202 atoms): 1,817 s on 16 vCPUs (AMD EPYC).", "r²SCAN+rVV10 single point on a slab in our DFT code, with a search for lower electronic states (175 atoms): 712 s on 16 vCPUs (Intel Xeon).", "optB88-vdW single point on a slab in our DFT code, with a search for lower electronic states (175 atoms): 215 s on 16 vCPUs (Intel Xeon).", "RPBE single point on a slab in our DFT code, with a search for lower electronic states (175 atoms): 145 s on 16 vCPUs (Intel Xeon).", "rev-vdW-DF2 single point on a slab in our DFT code, with a search for lower electronic states (202 atoms): 262 s on 32 vCPUs (Intel Xeon).", "r²SCAN+rVV10 single point on a slab in our DFT code, with a search for lower electronic states (202 atoms): 281 s on 32 vCPUs (Intel Xeon).", "optB88-vdW single point on a slab in our DFT code, with a search for lower electronic states (202 atoms): 133 s on 32 vCPUs (Intel Xeon).", "RPBE single point on a slab in our DFT code, with a search for lower electronic states (202 atoms): 81 s on 32 vCPUs (Intel Xeon).", "rev-vdW-DF2 force constants of an adsorbate by finite differences in our DFT code, 5 runs (202 atoms): 1,519 to 3,417 s each on 16 vCPUs (Intel Xeon)."]}